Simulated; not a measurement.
{"formula": "Sc5Ru4In", "space_group": "P4/mmm", "property": "orbital make-up of the electronic states", "method": {"name": "r²SCAN, with Löwdin's projections of the states", "program": "our DFT code", "known_error": "In our tests on 61 crystals, our DFT code and VASP agreed within 0.05 eV on a centre and 1 point on a share nine times in ten, but another choice of orbitals often changes a share by 10 to 60% of itself, and typically moves a centre by 0.1 eV, or by 0.3 for an early metal's d and 0.7 for a metal's p."}, "notes": ["Our DFT code projects the states on free atoms' orbitals, made orthogonal by Löwdin's method, and our own script averages over energy, so counts and shares are approximate.", "A shell's centre is the mean energy of the middle 80% of its filled states, over all its element's atoms, and its marks are the means around their 10% and 90% points. Its count includes its share of the bonds, so a formally empty shell has one too.", "Energies are from the Fermi level, and states are counted down to −12 eV, or −17 for Sc 3d, In 5s and In 5p. A shell may have gaps between its marks, so its centre is a mean and needn't be a level. Weight in a distant band can pull a mark far out, and the centre too.", "Densities of states are of both spins, and are converged to about 5%, except beside narrow peaks and in dips. Those at the Fermi level are averaged over about 0.1 eV, so beside a steep edge they take in its tail.", "The rest of the states lies in shells that aren't named, such as most elements' outer s, or in no orbital, as between the atoms. Most metals' empty p shells aren't projected on, so their neighbours' counts and shares take in part of that weight.", "The d shell of Sc is wide enough to take in part of the neighbours' states, so its weight in the filled states and at the Fermi level can be too high.", "These states are calculated without spin–orbit coupling, which would split In 5p."], "structure": {"cell": {"a": 3.233, "c": 16.776}, "sites": [["Sc", "1a", 0, 0, 0], ["Sc", "2g", 0, 0, 0.1875], ["Sc", "2g", 0, 0, 0.3719], ["Ru", "2h", 0.5, 0.5, 0.0956], ["Ru", "2h", 0.5, 0.5, 0.2869], ["In", "1d", 0.5, 0.5, 0.5]], "relaxed_in": "r²SCAN", "starting_structure": "a calculated one from the Open Quantum Materials Database"}, "values": {"filled_shells": {"Sc 3d": {"electrons_per_atom": 1.8, "centre_eV": -1.81, "lower_mark_eV": -3.3, "upper_mark_eV": -0.4}, "Ru 4d": {"electrons_per_atom": 7.6, "centre_eV": -1.75, "lower_mark_eV": -3.0, "upper_mark_eV": -0.6}, "In 5s": {"electrons_per_atom": 1.2, "centre_eV": -5.72, "lower_mark_eV": -8.0, "upper_mark_eV": -2.3}, "In 5p": {"electrons_per_atom": 2.4, "centre_eV": -2.42, "lower_mark_eV": -6.1, "upper_mark_eV": -0.5}}, "states_at_the_fermi_level_per_eV_per_atom": 0.53, "mean_states_per_eV_per_atom_in_ranges_from_the_fermi_level": {"−1.5 to 0 eV": 1.21, "−0.3 to 0 eV": 0.75, "0 to 0.3 eV": 0.46, "0 to 1.5 eV": 0.36}, "shares_at_the_fermi_level_percent": {"Sc 3d": 42, "Ru 4d": 28, "In 5p": 8, "In 5s": 1, "the rest": 22}, "states_at_the_fermi_level_per_eV_per_atom_of_its_element": {"Sc 3d": 0.44, "Ru 4d": 0.37, "In 5s": 0.028, "In 5p": 0.43}}, "ground_state": {"method": "r²SCAN", "program": "our DFT code", "energy_above_hull_meV_per_atom": 2, "magnetic_order": "none"}, "notes_on_the_results": {"notes": ["Within 1.5 eV of the Fermi level the density of states, per eV and atom and averaged over about 0.1 eV, is highest (1.77) at the lower end of that range. Within 1.5 eV of the Fermi level it is lowest (0.19) at +1.00 eV."]}, "run_times": {"this_property": ["Our DFT code, r²SCAN single point with density of states (10 atoms, 363 k-points, 1,600-point k-mesh for the density of states): 17 s on 16 vCPUs (AMD EPYC)."]}}